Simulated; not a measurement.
{"formula": "AgPbSF", "space_group": "P4/nmm", "property": "orbital make-up of the electronic states", "method": {"name": "r²SCAN, with Löwdin's projections of the states", "program": "our DFT code", "known_error": "In our tests on 61 crystals, our DFT code and VASP agreed within 0.05 eV on a centre and 1 point on a share nine times in ten, but another choice of orbitals often changes a share by 10 to 60% of itself, and typically moves a centre by 0.1 eV, or by 0.3 for an early metal's d and 0.7 for a metal's p."}, "notes": ["Our DFT code projects the states on free atoms' orbitals, made orthogonal by Löwdin's method, and our own script averages over energy, so counts and shares are approximate.", "A shell's centre is the mean energy of the middle 80% of its filled states, over all its element's atoms, and its marks are the means around their 10% and 90% points. Its count includes its share of the bonds, so a formally empty shell has one too.", "What a shell has below the lowest energy that is counted, as in the 2s bands of N, O and F, is left out, so its count can be short.", "Energies are from the valence-band top, and states are counted down to −12 eV, or −17 for Pb 6s. A shell may have gaps between its marks, so its centre is a mean and needn't be a level. Weight in a distant band can pull a mark far out, and the centre too.", "The shares of the highest filled and the lowest empty state are means over any states that are degenerate with them. Those within 0.3 eV can differ, since a flatter band nearby can outweigh that state.", "The rest of the states lies in shells that aren't named, such as most elements' outer s, or in no orbital, as between the atoms. Most metals' empty p shells aren't projected on, so their neighbours' counts and shares take in part of that weight.", "These states are calculated without spin–orbit coupling, which would split Pb 6p.", "The remaining notes are on the crystal's structure and ground state.", "r²SCAN puts Cu's and Ag's filled d levels too high, so such a compound's gap is typically 0.6 to 1.1 eV too narrow, and can close.", "With spin–orbit coupling a gap in r²SCAN is usually too narrow, so it needn't be nearer the real one than the gap without."], "structure": {"origin_choice": 2, "cell": {"a": 4.053, "c": 9.256}, "sites": [["Ag", "2a", 0.75, 0.25, 0], ["Pb", "2c", 0.25, 0.25, 0.3366], ["S", "2c", 0.25, 0.25, 0.8085], ["F", "2b", 0.75, 0.25, 0.5]], "relaxed_in": "r²SCAN", "starting_structure": "a calculated one from the Alexandria database"}, "values": {"filled_shells": {"Ag 4d": {"electrons_per_atom": 9.8, "centre_eV": -3.62, "lower_mark_eV": -4.8, "upper_mark_eV": -1.7}, "Pb 6s": {"electrons_per_atom": 1.9, "centre_eV": -6.99, "lower_mark_eV": -8.5, "upper_mark_eV": -2.3}, "Pb 6p": {"electrons_per_atom": 0.9, "centre_eV": -4.17, "lower_mark_eV": -5.9, "upper_mark_eV": -1.0}, "S 3p": {"electrons_per_atom": 4.9, "centre_eV": -2.37, "lower_mark_eV": -5.1, "upper_mark_eV": -0.5}, "F 2p": {"electrons_per_atom": 5.6, "centre_eV": -4.95, "lower_mark_eV": -6.8, "upper_mark_eV": -3.6}}, "shares_within_0.3_eV_of_the_valence_band_top_percent": {"S 3p": 69, "Ag 4d": 19, "Pb 6s": 5, "Pb 6p": 3, "F 2p": 2, "the rest": 2}, "shares_within_0.3_eV_of_the_conduction_band_bottom_percent": {"Pb 6p": 42, "S 3p": 20, "Pb 6s": 3, "F 2p": 3, "Ag 4d": 1, "the rest": 31}, "shares_of_the_highest_filled_state_percent": {"S 3p": 72, "Ag 4d": 19, "Pb 6s": 5, "Pb 6p": 2, "F 2p": 1, "the rest": 2}, "shares_of_the_lowest_empty_state_percent": {"Pb 6p": 56, "S 3p": 23, "Pb 6s": 1, "the rest": 20}}, "ground_state": {"method": "r²SCAN", "program": "our DFT code", "energy_above_hull_meV_per_atom": 14, "magnetic_order": "none"}, "run_times": {"this_property": ["Our DFT code, r²SCAN single point with density of states (8 atoms, 108 k-points, 1,176-point k-mesh for the density of states): 7 s on 16 vCPUs (AMD EPYC)."]}}